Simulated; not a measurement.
{"formula": "ThNBr", "space_group": "P4/nmm", "property": "point defect", "of": {"defect": "interstitial N"}, "method": {"name": "HSE06 supercell at one k-point, with the atoms held where r²SCAN+rVV10 left them after a search in PBEsol, and corrected for its size", "program": "VASP 6.6.1, with our DFT code for the band gap and the permittivities, and pydefect 0.10.1 for the correction"}, "notes": ["Charges from +5 to −3 were calculated, in a supercell of 48 atoms whose images lie 11.2 Å apart. There, at one mean-value k-point, away from Γ, VASP relaxed 32 defect structures with PBEsol, and then, with r²SCAN+rVV10, the best at each charge that the defect held. A relaxation stops, often at its first step in the second functional, once it is predicted to gain under 4 meV more in the first or 8 meV in the second, and that gain is counted. One that runs out of steps may have up to 50 meV left. The size correction (after Kumagai and Oba) uses a static permittivity of 11 to 25 by axis.", "Only its likeliest places were calculated, so a lower one may have been missed. Only the nearest neighbours are listed, so longer bonds may be left out.", "The remaining notes are on the crystal's structure and ground state.", "The gap in r²SCAN+rVV10 is typically 20 to 30% too narrow, by our tests."], "caution": "Some of these results are doubtful; see the notes after them.", "structure": {"origin_choice": 2, "cell": {"a": 4.093, "c": 7.585}, "sites": [["Th", "2c", 0.25, 0.25, 0.1514], ["N", "2a", 0.75, 0.25, 0], ["Br", "2c", 0.25, 0.25, 0.6334]], "relaxed_in": "r²SCAN+rVV10", "starting_structure": "a calculated one from the Materials Project"}, "values": {"host_band_gap_eV": 3.63, "stable_charges": [5, 3, 1, -1, -3], "further_charges_may_be_stable": true, "transition_levels": [{"charges": "+5/+3", "above_valence_band_eV": 0.1, "below_conduction_band_eV": 3.52}, {"charges": "+3/+1", "above_valence_band_eV": 1.16, "below_conduction_band_eV": 2.46}, {"charges": "+1/-1", "above_valence_band_eV": 1.43, "below_conduction_band_eV": 2.2}, {"charges": "-1/-3", "above_valence_band_eV": 3.4, "below_conduction_band_eV": 0.23}]}, "ground_state": {"method": "r²SCAN+rVV10", "program": "our DFT code", "energy_above_hull_meV_per_atom": 0, "magnetic_order": "none"}, "notes_on_the_results": {"notes": ["VASP then ran HSE06 on ten of the defect's structures and on the perfect cell, with the atoms held. Those are the states that were stable in r²SCAN or might become so, and the hybrid hasn't tested any other charge. The valence-band top is the perfect cell's highest level, moved by r²SCAN's step from its k-point to the true top, and the gap of 3.6 eV is HSE06's by our DFT code. These values leave out spin–orbit coupling, which hardly changes the ground state's gap.", "As the Fermi level rises through the gap, the defect's charge goes from +5 to +3, then +1, then −1, then −3. (+5/+3) lies 0.10 eV above the valence-band top and 3.52 eV below the conduction-band bottom. It takes more than one electron at once, but there the charge +4 lies 0.06 eV higher, so near that a negative U isn't shown. (+3/+1) lies 1.16 eV above the valence-band top and 2.46 eV below the conduction-band bottom. It takes more than one electron at once (negative U), and there the charge +2 lies 0.27 eV higher. (+1/−1) lies 1.43 eV above the valence-band top and 2.20 eV below the conduction-band bottom. It takes more than one electron at once, but there the charge 0 lies 0.09 eV higher, so near that a negative U isn't shown. (−1/−3) lies 3.40 eV above the valence-band top and 0.23 eV below the conduction-band bottom. It takes more than one electron at once (negative U), and there the charge −2 lies 0.76 eV higher.", "Counting from the valence-band top, the study from r²SCAN+rVV10's energies, in the same gap, has (+5/+4) at 0.16 eV; (+4/+3) at 0.16 eV; (+3/+1) at 1.16 eV; (+1/−1) at 1.40 eV; (−1/−3) at 3.31 eV.", "At a charge of −3, it has 2 Th at 2.09 Å. At a charge of −1, it has 1 N at 1.46 Å. At a charge of +1, it has 2 N at 1.51 Å. At a charge of +3, it has 2 N at 1.33 Å, and 2 Th atoms have moved 0.6 to 0.7 Å away from it. At a charge of +5, it has 2 N at 1.19 Å, and 2 Th atoms have moved 0.7 Å away from it.", "At a charge of +3, HSE06 leaves a force of 1.8 eV/Å, net of any in the perfect cell, on an atom, so that state might gain up to some tenths of an eV by relaxing.", "Much of the conduction-band bottom lies on Th, whose 5f levels r²SCAN+rVV10 misplaces, so the defect's levels are less sure than usual. That near the valence-band top, and at so high a charge, (+5/+3) may not lie in the gap at all, given the error of the correction for the cell's size. That near the conduction-band bottom, and at so high a charge, (−1/−3) may not lie in the gap at all, given the error of the correction for the cell's size. At a charge of +5 the correction for the cell's size is 2.9 eV. It takes the charge as a point, and hasn't been tested here at so high a charge, so what rests on that state is less sure than usual.", "In r²SCAN another spin lay about as low at a charge of +1. The hybrid wasn't run with that spin, so such a charge may be more stable than it seems here.", "HSE06 often makes so wide a gap too narrow, by a few tenths of an eV or, in the widest, by over 2 eV, so levels may lie further from one edge or both than is given, and one just inside the true gap may be missed.", "The remaining notes are on the crystal's structure and ground state.", "The crystal's strongest bonds, judged by their lengths, formed layers before its relaxation, and now form a three-dimensional network."], "on_the_method": {"known_error": "This sort of defect wasn't checked systematically, but donors' levels deeper than 0.1 eV were 0.3 eV from measured ones on average, and anion vacancies' 0.5 eV."}}, "run_times": {"this_property": ["Our DFT code, r²SCAN single point, 2 runs (6 atoms): 5 s (64 k-points) and 7 s (294 k-points) on 4 vCPUs (AMD EPYC).", "Our DFT code, r²SCAN single point with band energies, 2 runs (6 atoms, 64 k-points): 6 s (bands at 10 k-points) and 8 s (bands at 67 k-points) on 4 vCPUs (AMD EPYC).", "Our DFT code, HSE06 single point with band energies (6 atoms, 64 k-points, bands at 1 k-point): 24 s on 16 vCPUs (AMD EPYC).", "Our DFT code, r²SCAN single point with band energies (6 atoms, 144 k-points, bands at 4 k-points): 8 s on 4 vCPUs (AMD EPYC).", "Our DFT code, r²SCAN DFPT Γ-point phonons, permittivity and Born charges with their ground state (6 atoms, 64 k-points, further k-points of its own for the field's response): 33 s on 4 vCPUs (AMD EPYC).", "pydefect, finite-size charge corrections, 53 runs: 2 to 4 s each on 4 vCPUs (AMD EPYC), summing to 2.0 min.", "Its runs, timed or not, include those on the perfect crystal, and the semilocal search for the defect's structures."]}}